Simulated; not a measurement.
{"material": "4 layers of GaS, stacked as AbbA BccB CbbC AccA", "series": ["4 layers of GaS: the stacking changes"], "method": "Plane-wave PAW DFT in VASP, with static nuclei and a dipole correction, for a free-standing stack. It's relaxed in r²SCAN+rVV10 at 480 eV and 12×12 k-points, and again in each of rev-vdW-DF2, optB86b-vdW and LDA, on that method's own lattice. The lattice is the lone layer's. HSE06-D3(BJ) gives single points on the r²SCAN+rVV10 structures, at 350 eV and 6×6 k-points. Levels are generalised Kohn–Sham ones, on the mesh and the lines of symmetry, or for HSE06 on its mesh and at the main method's edges and valleys. Spin–orbit coupling is left out unless it's named, and starts with spin were tried in r²SCAN+rVV10. Each layer's type of structure is assumed, and it may never have been made in that form. The stacking is chosen, and keeps its threefold symmetry. It needn't be the lowest. The FFT grids are set by hand, so that compared runs share them, and VASP warns wherever one is under its accurate size.", "definitions": "A stacking's letters are its planes' sites from the bottom, with capitals for the anions and a space between layers. Two layers are parallel if the sites run the same way from the first plane of each to its second. The binding energy is against the layers alone on the same lattice, per area of one interface, and a spacing is between the facing planes of atoms. The potential's step is the electrostatic potential in the vacuum above less that below, and so is positive where the dipole points up. An electron's vacuum level is that much higher below than above. The polarisation is the dipole per area, which is ε₀ times the step. The moved electrons are those that cross the middle of a gap as the layers are put together.", "known_errors": ["Against measurements, r²SCAN+rVV10's mean absolute error, as a share of their mean, is 16% for the steps of BN's and four dichalcogenides' parallel stacks of 2 to 6 layers (chiefly Wang et al., arXiv:2108.07659, and Cao et al., arXiv:2407.20303; 14 values, mostly too low; 18% in changes between like cases, with 13 of 16 the right way; mark met); 0.3% for hexagonal layers' lattice constants, against their bulk crystals' (11 values, mostly too high; 2.2% in changes between like cases, with 53 of 53 the right way; mark met); 1.6% for the distances between layers' middles, against their bulk crystals' (13 values, mostly too high; 3.4% in changes between like cases, with 67 of 67 the right way; mark met). The marks are our own, and were set beforehand.", "r²SCAN+rVV10's steps are 10% off measured ones in bilayers and 20% in thicker stacks, for BN and dichalcogenides. It puts MoS₂'s above those of WS₂, MoSe₂ and WSe₂, where the one study of all four puts it lowest.", "The LDA has no long-range dispersion. Its binding energies in an early sample of bilayers differ from r²SCAN+rVV10's by 34% (144 cases, mostly below, and 50% at worst).", "Band edges and gaps weren't checked against measurements. These methods' gaps, HSE06's included, are usually under a free layer's quasiparticle gap."], "layers": [{"layer": "GaS", "structure": "of GaSe's type", "r²SCAN+rVV10": {"own_lattice_constant_A": 3.576, "strain_percent": 0.0, "size_of_its_own_step_V": 0.0}}], "each_layer_against_the_one_below": ["parallel", "antiparallel", "parallel"], "lattice_constant_A": {"r²SCAN+rVV10": 3.576, "rev-vdW-DF2": 3.6, "optB86b-vdW": 3.592, "LDA": 3.532}, "binding_energy_meV_per_A2": {"r²SCAN+rVV10": 15.58, "LDA": 8.46}, "spacings_from_the_bottom_A": {"r²SCAN+rVV10": [3.185, 3.203, 3.185], "rev-vdW-DF2": [3.11, 3.133, 3.11], "optB86b-vdW": [3.123, 3.14, 3.123], "LDA": [3.015, 3.059, 3.015]}, "potential's_step_mV": {"r²SCAN+rVV10": 0.0, "rev-vdW-DF2": 0.0, "optB86b-vdW": 0.0, "LDA": 0.0, "HSE06-D3(BJ)": 0.0}, "methods_agree_on_its_sign": "too small to tell", "polarisation_pC_per_m": {"r²SCAN+rVV10": 0.0, "rev-vdW-DF2": 0.0, "optB86b-vdW": 0.0, "LDA": 0.0, "HSE06-D3(BJ)": 0.0}, "rise_of_the_mean_potential_at_the_atoms_from_each_layer_to_the_next_mV": {"r²SCAN+rVV10": [-4.1, 0.0, 4.1], "rev-vdW-DF2": [-7.7, 0.0, 7.8], "rev-vdW-DF2 with spin–orbit coupling": [-7.8, 0.0, 7.8], "optB86b-vdW": [-7.3, 0.0, 7.4], "LDA": [-17.4, 0.0, 17.4], "HSE06": [0.2, 0.0, -0.2]}, "electrons_moved_up_across_each_gap_1e12_per_cm2": {"r²SCAN+rVV10": [0.49, 0.0, -0.49]}, "gap_eV": {"r²SCAN+rVV10": 2.071, "rev-vdW-DF2": 1.741, "rev-vdW-DF2 with spin–orbit coupling": 1.74, "optB86b-vdW": 1.796, "LDA": 1.61, "HSE06": 2.542}, "valence_and_conduction_edges_against_the_vacuum_above_eV": {"r²SCAN+rVV10": [-5.965, -3.894], "rev-vdW-DF2": [-5.905, -4.164], "rev-vdW-DF2 with spin–orbit coupling": [-5.903, -4.163], "optB86b-vdW": [-5.886, -4.091], "LDA": [-5.802, -4.192], "HSE06": [-6.272, -3.73]}, "their_places": {"r²SCAN+rVV10": ["0.07 of the way from Γ to K, with 13%, 37%, 37% and 13% on the layers from the bottom", "M, with 9%, 41%, 41% and 9% on the layers from the bottom"], "rev-vdW-DF2 with spin–orbit coupling": ["0.10 of the way from Γ to K, with 14%, 36%, 36% and 14% on the layers from the bottom", "Γ, with 20%, 30%, 30% and 20% on the layers from the bottom"], "HSE06": ["Γ, with 13%, 37%, 37% and 13% on the layers from the bottom", "M, with 9%, 41%, 41% and 9% on the layers from the bottom"]}, "r²SCAN+rVV10_structure": {"cell_A": [[3.0972, -1.7882, 0.0], [3.0972, 1.7882, 0.0], [0.0, 0.0, 42.0]], "fractional_positions": {"S": "0.0000 0.0000 0.1675; 0.0000 0.0000 0.2768; 0.3333 0.3333 0.3526; 0.3333 0.3333 0.4619; 0.6667 0.6667 0.5381; 0.6667 0.6667 0.6474; 0.0000 0.0000 0.7232; 0.0000 0.0000 0.8325", "Ga": "0.3333 0.3333 0.1932; 0.3333 0.3333 0.2512; 0.6667 0.6667 0.3782; 0.6667 0.6667 0.4363; 0.3333 0.3333 0.5637; 0.3333 0.3333 0.6218; 0.6667 0.6667 0.7488; 0.6667 0.6667 0.8068"}}, "run_times": ["r²SCAN+rVV10 relaxation in VASP, 2 runs (4 atoms): 421 to 464 s each on 8 vCPUs (AMD EPYC).", "r²SCAN+rVV10 relaxation in VASP (16 atoms): 1,347 s on 32 vCPUs (AMD EPYC).", "r²SCAN+rVV10 relaxation in VASP (4 atoms): 190 s on 16 vCPUs (Intel Xeon).", "r²SCAN+rVV10 single point and bands in VASP (16 atoms): 754 s on 32 vCPUs (AMD EPYC).", "rev-vdW-DF2 relaxation in VASP, 2 runs (4 atoms): 139 to 238 s each on 8 vCPUs (Intel Xeon).", "rev-vdW-DF2 relaxation in VASP (16 atoms): 932 s on 16 vCPUs (AMD EPYC).", "rev-vdW-DF2 single point and bands in VASP (16 atoms): 355 s on 32 vCPUs (AMD EPYC).", "rev-vdW-DF2 single point and bands with spin–orbit coupling in VASP (16 atoms): 1,873 s on 32 vCPUs (AMD EPYC).", "optB86b-vdW relaxation in VASP, 2 runs (4 atoms): 146 to 241 s each on 8 vCPUs (AMD EPYC, Intel Xeon).", "optB86b-vdW relaxation in VASP (16 atoms): 908 s on 16 vCPUs (AMD EPYC).", "optB86b-vdW single point and bands in VASP (16 atoms): 368 s on 32 vCPUs (AMD EPYC).", "LDA relaxation in VASP, 2 runs (4 atoms): 76 to 93 s each on 8 vCPUs (Intel Xeon).", "LDA relaxation in VASP (16 atoms): 1,179 s on 16 vCPUs (AMD EPYC).", "LDA single point and bands in VASP (16 atoms): 376 s on 32 vCPUs (AMD EPYC).", "r²SCAN+rVV10 single points with spin in VASP (16 atoms): 1,229 s on 32 vCPUs (AMD EPYC).", "r²SCAN+rVV10 single points of the layers, together and alone, in VASP (16 atoms): 957 s on 32 vCPUs (AMD EPYC).", "HSE06-D3(BJ) single point in VASP (16 atoms): 1,224 s on 32 vCPUs (AMD EPYC)."]}